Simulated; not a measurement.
{"step": "HN(CH3)2* → N(CH3)2* + H*", "face": "NiSi₂(111)", "about": "Part of a network of reactions for the thermal atomic layer deposition of NiSi2 on itself. The slab was cut from the crystal at rev-vdW-DF2's lattice (a = 5.437 Å), and is 10.9 Å thick, with its lowest 50% of atoms held and Si outermost. In rev-vdW-DF2 it had the lowest surface energy of 18 endings of 9 low-index faces that aren't polar, each in its smallest cell, at chemical potentials midway between those of the film's equilibria with its two neighbouring solids. In rev-vdW-DF2's tests of this slab with Cl, CO and an adatom, a finer k-mesh than the energies' moved an energy of adsorption by up to 0.02 eV (2.5%), a wider cell (where the site was the same) by 0.009 eV (1.1%), and more held layers by 0.01 eV (1.2%), where the percentages are of those energies' mean size.", "method": "Plane-wave PAW DFT in our DFT code. rev-vdW-DF2 made the structures and vibrations, from starts that learned potentials proposed, and r²SCAN+rVV10, optB88-vdW and RPBE are single points on those structures. optB88-vdW is close kin to rev-vdW-DF2, so their agreement shows little, and RPBE has no dispersion, so it binds large fragments too weakly. A star marks what is adsorbed. Each fragment is alone in its cell on a clean face, where a film that grows is crowded and rough. Energies are electronic, with no zero-point energy unless they say so. The slab is Ni36Si72, with its lowest 54 atoms held, in a cell of 1.15 nm² by 27.5 Å, with a dipole correction. Its k-mesh is 2×2 shifted for structures and 3×3 shifted for energies, which are extrapolated from a Gaussian smearing of 0.2 eV. Each energy had a search for lower electronic states. rev-vdW-DF2's also tested for a magnet, and the other methods have spin only where it found one. Wavenumbers are with the slab held still, so by the reduced mass the stretch of a bond to one of its atoms is too low, by up to about half where that atom is much the lighter. Reactants and products are each at their lowest found, and apart, from runs that aren't among those timed here. Free molecules and solids were relaxed in rev-vdW-DF2 too, in cells and meshes of their own, and each method has one cutoff for them and the slab. Atoms count as bonded within 1.22 times the sum of their covalent radii plus 0.1 Å, and hollows of different stacking aren't told apart.", "search": "The learned potential PET-MAD began 18 scans and 40 guesses with the bonds half made, and refined the lowest, which it also tried at 24 other places. Another learned potential climbed from 32 copies of the lowest tops. DFT tried 3 of the lowest paths, and a lower one may exist. Moves between sites and conformers are taken to be faster than the step. One calculator jumped between all these structures, which is the likely cause of any warning on its trajectory's energy.", "known_errors": ["Against 15 barriers of small molecules on Ru, Rh, Ir and NiAl, derived from measurements (three are those of functionals that match molecular beams, one of them RPBE), the mean absolute error was 0.41 eV (46% of the mean size) in rev-vdW-DF2, 0.50 (55%) in r²SCAN+rVV10, 0.35 (39%) in optB88-vdW and 0.16 (18%) in RPBE. On average rev-vdW-DF2 put the 7 from the gas 0.56 eV (77%) too low, the 5 splittings on the surface 0.29 eV (31%) too low and the 3 recombinations 0.28 eV (22%) too high. In rev-vdW-DF2, 29 differences between them of over 0.2 eV (0.87 on average) were 58% off, and 86% had the right sign. So rev-vdW-DF2 missed our pass mark (0.2 eV and 25%, with differences under 50% off and 85% right in sign). RPBE met it. Trends between faces are barely tested. No measured case had a halogen, a precursor or a large ligand, or was on Mo or a silicide.", "A random 162 steps were searched again on PET-MAD alone, about three times as hard and from another seed. In rev-vdW-DF2 its top was over 0.1 eV lower (about 14% of a typical barrier) in 24, and that much higher in 11. Only 10 of the lower ones were converged saddles that lead to the products, and those were at most 0.5 eV lower.", "As a test of the program alone, VASP made r²SCAN+rVV10 single points on the same structures for 1099 steps of smaller fragments without spin. Its barriers differed from our DFT code's by a mean 0.004 eV (0.6% of their mean size), and by at most 0.03."], "outcome": "The top is a saddle that was converged on DFT's forces, with a negative curvature along its mode. DFT relaxations from its two sides gave the structures before and after it. Those could stop at 0.05 eV/Å, so either may be a shelf and no true minimum.", "top_above_the_reactants_eV": {"rev-vdW-DF2": 1.04, "r²SCAN+rVV10": 1.16, "optB88-vdW": 1.03, "RPBE": 1.11, "range": "0.13 eV, 12% of their mean size (0.13 eV without RPBE)"}, "top_above_the_free_molecule_eV": {"rev-vdW-DF2": -0.13, "r²SCAN+rVV10": -0.19, "optB88-vdW": -0.16, "RPBE": 0.72, "range": "0.91 eV, 303% of their mean size (0.06 eV without RPBE)", "signs": "differ, but only by RPBE's"}, "reaction_energy_eV": {"rev-vdW-DF2": -0.13, "r²SCAN+rVV10": -0.18, "optB88-vdW": -0.21, "RPBE": -0.13, "range": "0.08 eV, 49% of their mean size (0.08 eV without RPBE)", "signs": "agree"}, "rates": {"about": "By transition-state theory, at kT/h over the highest in free energy of the top and the two sides, with no tunnelling, diffusion or count of equivalent paths. Where two fragments meet, a constant is per site, and is to be multiplied by both coverages. The adsorbate's atoms vibrate harmonically on a rigid slab, with imaginary modes and those under 50 cm⁻¹ raised to that, which understates the entropy of what is loosely bound.", "°C": [200, 300, 400], "forward": {"rev-vdW-DF2_zero_point_change_to_the_top_eV": -0.23, "rev-vdW-DF2_prefactor_over_the_top_at_300_°C_per_s": "3.2e+12", "log10_rate_constant_per_s": {"rev-vdW-DF2": [3.8, 5.4, 6.5], "r²SCAN+rVV10": [2.6, 4.4, 5.6], "optB88-vdW": [3.9, 5.5, 6.6], "RPBE": [3.1, 4.8, 6.0], "range": [1.3, 1.1, 1.0], "range_without_RPBE": [1.3, 1.1, 1.0]}}, "backward": {"rev-vdW-DF2_zero_point_change_to_the_top_eV": -0.05, "rev-vdW-DF2_prefactor_over_the_top_at_300_°C_per_s": "2.0e+12", "log10_rate_constant_per_s": {"rev-vdW-DF2": [0.4, 2.5, 4.0], "r²SCAN+rVV10": [-1.4, 1.0, 2.7], "optB88-vdW": [-0.3, 1.9, 3.5], "RPBE": [-0.4, 1.8, 3.4], "range": [1.8, 1.5, 1.3], "range_without_RPBE": [1.8, 1.5, 1.3]}}, "from_the_gas": {"about": "Of an ideal gas that is trapped at every collision, and then either leaves or takes this step, on 15 sites a nm².", "collisions_per_site_and_s_at_10_Pa": [12000.0, 11000.0, 10000.0], "log10_chance_per_collision": {"rev-vdW-DF2": [-1.8, -2.2, -2.4], "r²SCAN+rVV10": [-1.3, -1.7, -2.0], "optB88-vdW": [-1.5, -1.9, -2.2], "RPBE": [-10.9, -9.7, -8.7], "range": [9.6, 8.0, 6.7], "range_without_RPBE": [0.5, 0.5, 0.4]}}}, "in_rev-vdW-DF2": {"apart": {"HN(CH3)2*": "N to 1 Si", "N(CH3)2*": "N to 1 Si", "H*": "H to 1 Si"}, "along_the_path": {"before": {"eV_against_the_top_on_the_structures_mesh": -1.07, "parting_N5–H6_Å": 1.03, "bonded": "N to 1 Si"}, "top": {"eV_against_the_top_on_the_structures_mesh": 0.0, "parting_N5–H6_Å": 1.55, "bonded": "N to 1 Si; H to 1 Si"}, "after": {"eV_against_the_top_on_the_structures_mesh": -1.12, "parting_N5–H6_Å": 3.75, "bonded": "N to 1 Si; H to 1 Si"}}, "at_the_top": {"bonds_to_the_slab_Å": {"N5–Si(s)": [1.87], "H6–Si(s)": [1.79]}, "own_bonds_Å": {"C1–N5": 1.48, "N5–C7": 1.47}, "bader_charge_e": -0.55, "bader_charges_e": {"C1": 0.3, "N5": -1.25, "C7": 0.29}, "work_function_eV": {"clean": 4.74, "with_it": 4.1}, "largest_move_of_a_slab_atom_Å": 0.21, "wavenumbers_cm-1": "1295i 96 111 135 175 212 260 265 393 490 872 885 1012 1042 1077 1117 1145 1201 1378 1404 1418 1423 1436 1445 2912 2915 2972 2979 2988 3025", "structure_Å": "C1 0.00 0.00 2.66; H2 0.76 0.05 3.45; H3 0.12 -0.94 2.10; H4 -1.00 0.01 3.12; N5 0.17 1.16 1.76; H6 1.65 1.20 1.31; C7 -0.05 2.40 2.53; H8 0.69 2.46 3.34; H9 -1.06 2.41 2.96; H10 0.07 3.28 1.88; Si(s) -0.61 1.12 0.06; Si(s) 3.00 1.15 0.13"}}, "notes": ["No barrier was sought between the gas and its adsorbed state."], "run_times": ["a search for a fragment's poses with the learned potential PET-MAD (118 atoms): 620 s on 16 vCPUs (AMD EPYC).", "a search for a step's saddles with the learned potential PET-MAD (118 atoms): 1,561 s on 16 vCPUs (AMD EPYC).", "rev-vdW-DF2 search for a saddle and its ends in our DFT code, with the learned potential PET-MAD choosing the steps, 2 runs (118 atoms): 546 to 945 s each on 16 vCPUs (AMD EPYC).", "rev-vdW-DF2 relaxation of a slab in our DFT code (108 atoms): 33 s on 16 vCPUs (AMD EPYC).", "rev-vdW-DF2 single point on a slab in our DFT code, with a search for lower electronic states, 3 runs (108 to 118 atoms): 26 to 427 s each on 16 vCPUs (AMD EPYC, Intel Xeon).", "r²SCAN+rVV10 single point on a slab in our DFT code, with a search for lower electronic states, 2 runs (108 to 118 atoms): 128 to 164 s each on 16 vCPUs (AMD EPYC).", "optB88-vdW single point on a slab in our DFT code, with a search for lower electronic states, 2 runs (108 to 118 atoms): 47 to 63 s each on 16 vCPUs (AMD EPYC).", "RPBE single point on a slab in our DFT code, with a search for lower electronic states, 2 runs (108 to 118 atoms): 43 to 45 s each on 16 vCPUs (AMD EPYC).", "searches for saddles and their ends with a learned potential, and not DFT (118 atoms): 49 s on one shared H100.", "rev-vdW-DF2 force constants of an adsorbate by finite differences in our DFT code, 2 runs (118 atoms): 538 to 575 s each on 16 vCPUs (AMD EPYC)."]}